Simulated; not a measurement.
{"formula": "Mg2PdAu", "space_group": "P4/mmm", "property": "optical response and colour of a metal", "method": {"name": "r²SCAN", "program": "dft", "known_error": "In our tests on 21 metals, its reflectance near 633 nm missed the measured one by 4 percentage points in the median, but by 19 to 28 in copper, TiN and AuAl₂, and in an earlier test by 38 in VN."}, "notes": ["The spectrum is that of independent particles, without local fields or spin–orbit coupling. The free electrons' damping isn't calculated, but taken as 0.1 eV. The transitions between bands are smeared by 0.1 eV, and their lifetimes, which would smooth peaks and dips, are left out.", "A reflectance is a flat surface's at normal incidence, and the colour is that of its mirror reflection in daylight. They and ε are means over polarisations. The film is free-standing and has that mean ε, and the sunlight is AM1.5G. The sphere is far smaller than the wavelength, and a value for a range is a mean over photon energy. The dip is the lowest clear local minimum from 390 to 750 nm, and its place is only rough.", "r²SCAN puts the filled d bands of Au too high, so any transitions from them begin too low, in a true metal by some tenths of an eV.", "The lowest plasmon is taken as the first energy at which ε₁ rises through zero with an ε₂ under 2, or under 5 if that zero is sharp. The strongest peak of energy loss can lie far higher. Over 8 eV ε₁ often grazes zero, so the plasmon can be many eV wide, and another zero could have counted. Its energy hasn't been tested against measurement."], "structure": {"cell": {"a": 3.21, "c": 6.441}, "sites": [["Mg", "2g", 0, 0, 0.2403], ["Pd", "1c", 0.5, 0.5, 0], ["Au", "1d", 0.5, 0.5, 0.5]], "relaxed_in": "r²SCAN", "starting_structure": "a calculated one from the Open Quantum Materials Database"}, "values": {"unscreened_plasma_energy_of_free_electrons_eV": 7.87, "polarisation_of_plasmon_and_onset": "none, as they are those of the mean ε", "lowest_plasmon_eV": 13.68, "interband_onset_eV": null, "reflectance_percent": {"450 nm": 72, "550 nm": 68, "633 nm": 78, "650 nm": 80}, "permittivity_at_633_nm": {"ε1": -14, "ε2": 8.4}, "dip_in_reflectance": {"wavelength_nm": 560, "reflectance_percent": 67}, "interband_ε2": {"0.5 eV": 76, "0.75 eV": 31, "1 eV": 23, "1.25 eV": 12, "1.5 eV": 8.6, "2 eV": 7.7, "3 eV": 5.2, "5 eV": 2.7}, "plasmonic_quality_−ε1/ε2_at_633_nm": 1.7, "colour_CIELAB": {"L*": 87, "a*": 3, "b*": -1, "C*": 3}, "sunlight_absorbed_by_an_opaque_piece_percent": 18, "daylight_through_a_10_nm_film_percent": 33, "width_of_hyperbolic_range_eV": 0.0, "absorption_of_a_small_sphere_in_water_um2_per_um3": {"400 to 700 nm": 21, "700 to 1350 nm": 1.9}, "mean_interband_ε2_from_800_to_2500_nm": 25}, "ground_state": {"method": "r²SCAN", "program": "dft", "energy_above_hull_meV_per_atom": 1, "magnetic_order": "none"}, "notes_on_the_results": {"notes": ["The mean ε₁ first rises through zero at 5.49 eV, but with an ε₂ of 3.1 that is too damped to count as a plasmon. With such a loss a zero counts only if its width is under a fifth of its energy, and this one's width is more than that energy. The lowest zero that is sharp, or has little loss, is the plasmon at 13.68 eV.", "Up to 8 eV, the mean ε₂ of the transitions between bands has local peaks of 11 at 2.3 eV and 3.7 at 5.8 eV. It is already over 1 at 0.3 eV, the lowest energy that is looked at, so no onset is given. A clear window, in which it stays under 1 just above the plasmon, is looked for only where the plasmon lies under 5 eV.", "Between 0.5 and 5 eV, a small sphere of it in water absorbs with its most prominent peak at 4.34 eV, where its cross-section for each volume is 132 μm² per μm³ and ε is −2.4 + 3.1i for the polarisation that absorbs most. The sphere's plasmon needs ε₁ near −3.5 and a small ε₂.", "From 5.43 eV to 5.53 eV, ε₁ is negative for one polarisation and positive for another. But to count as hyperbolic it has to be larger in size than ε₂ in both, and no such range is 0.05 eV wide. Within that stretch it comes nearest at 5.47 eV, where ε is −0.06 + 3.1i across c and 0.06 + 2.9i along c."]}, "run_times": {"this_property": ["r²SCAN single point with independent-particle optics (4 atoms, 968 k-points, 26 empty bands, k·p interpolation between the k-points): 7.0 min on 4 vCPUs (AMD EPYC)."]}}